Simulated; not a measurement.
{"series": "Crystals of M(cod)(C7H7F) (cod is C1CC=CCCC=C1; C7H7F is Cc1ccc(F)cc1)", "what_changes": "the metal M, or the crystal's form", "about": "These values are gathered from the members' own records, and the series may have further members that aren't given here. A pair of members is compared in the methods that have both. The methods disagree on it if two put it in opposite orders, each by more than any stated margin, and it's otherwise too close to tell if one is within that margin. Signs are counted likewise. A percentage is null where the mean size is within the margin. Agreement between methods doesn't show that they're right.", "quantities": [{"quantity": "the static energy of sublimation, in kJ/mol", "methods_and_checks": ["Plane-wave PAW DFT in VASP 6.6.1, at 520 eV, without spin–orbit coupling. rev-vdW-DF2 relaxed the crystal, with its cell and in its starting symmetry unless a mode at Γ proved clearly unstable, and the free molecule. r²SCAN-D4, r²SCAN+rVV10 and, in all but the dearest crystals, PBE0-D4 are single points on those structures. The compound is taken to stay this crystal and to evaporate whole: melting, other crystal forms, the loss of a ligand and decomposition weren't calculated, so a value doesn't show that it can be sublimed. In a check against measurements, rev-vdW-DF2 met our marks for enthalpies and temperatures, but missed our mark for changes between like compounds. They're mostly halides, carbonyls, cyclopentadienyls and β-diketonates, with no amide or alkoxide. Some vibrations, single points and gases' shapes were redone after its first scores. On 69 measured crystals the enthalpy's mean error was 13% in rev-vdW-DF2, 13% in r²SCAN-D4, 19% in r²SCAN+rVV10 and 11% in PBE0-D4, with biases of +8%, +3%, +17% and +3%. Part of that is the measurements', as two of one compound differ by 13% on average, in the 39 that have several. In rev-vdW-DF2 the change between 92 like pairs was off by 14 kJ/mol (81% of its mean size), with the right sign in 40 of the 53 changes of 10 kJ/mol or more. On 29, the kelvins at which a measured pressure is reached were off by 8%, 12%, 8% and 12%, in that order of methods, and the pressures by a mean 1.0, 1.6, 1.0 and 1.7 powers of ten. For the 16 metal-organics, hypothetical packings included, log10 of the calculated pressure over the measured one averaged +1.2, +1.9, +0.1 and +2.4, and 9 M(acac)3's entropies of sublimation were 12 to 20% too high, which r²SCAN+rVV10's high enthalpies offset. Hypothetical packings were off by 24% in 25 enthalpies and 15% in 6 temperatures, in rev-vdW-DF2. The worst temperature, ZrBr4's, was off by -44%."], "members": [{"member": "Ru(cod)(C7H7F) in P2_1/c, COD 4069667", "rev-vdW-DF2": 111.0, "r²SCAN-D4": 101.7, "r²SCAN+rVV10": 120.3, "PBE0-D4": 95.8}, {"member": "Os(cod)(C7H7F) in P2_1/c, hypothetical, packed as its analogue in COD 4069667", "rev-vdW-DF2": 113.0, "r²SCAN-D4": 104.2, "r²SCAN+rVV10": 122.2, "PBE0-D4": 99.5}], "agreement": {"margin": 2.0, "all methods": {"on_each_member's_sign": {"agree": 2, "disagree": 0}, "on_each_pair's_order": {"agree": 0, "disagree": 0, "too_close_to_tell": 1}}, "r²SCAN-D4 against rev-vdW-DF2": {"on_each_member's_sign": {"agree": 2, "disagree": 0}, "on_each_pair's_order": {"agree": 0, "disagree": 0, "too_close_to_tell": 1}, "mean_difference": -9.05, "mean_absolute_difference_as_percent_of_the_mean_size": 8.1, "mean_absolute_difference_in_changes_between_members_as_percent_of_their_mean_size": null}, "r²SCAN+rVV10 against rev-vdW-DF2": {"on_each_member's_sign": {"agree": 2, "disagree": 0}, "on_each_pair's_order": {"agree": 0, "disagree": 0, "too_close_to_tell": 1}, "mean_difference": 9.25, "mean_absolute_difference_as_percent_of_the_mean_size": 8.3, "mean_absolute_difference_in_changes_between_members_as_percent_of_their_mean_size": null}, "PBE0-D4 against rev-vdW-DF2": {"on_each_member's_sign": {"agree": 2, "disagree": 0}, "on_each_pair's_order": {"agree": 0, "disagree": 0, "too_close_to_tell": 1}, "mean_difference": -14.4, "mean_absolute_difference_as_percent_of_the_mean_size": 12.8, "mean_absolute_difference_in_changes_between_members_as_percent_of_their_mean_size": null}}}]}